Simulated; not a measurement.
{"formula": "Mg8Ru", "space_group": "I4/mmm", "property": "Mössbauer parameters", "of": {"nucleus": "99Ru"}, "method": {"name": "r²SCAN", "program": "dft", "known_error": "In our tests its isomer shifts missed 11 measured ones by 0.06 mm/s on average, of a range of 1.9."}, "notes": ["The parameters are for atoms at rest. Velocities are for the γ ray of 89.4 keV. The coupling is eQVzz, for the excited level's tabulated quadrupole moment Q of +231 mb (Stone, IAEA, INDC(NDS)-0833, 2021).", "The isomer shift is against Ru metal, from the density at the nucleus by a straight line that is fitted to the measured shifts of 11 sites. Four of those are complex ions, which we calculated in salts of our own choice. We haven't compared this nucleus's calculated couplings with measured ones."], "structure": {"cell": {"a": 10.185, "c": 3.505}, "sites": [["Mg", "8h", 0.3522, 0.3522, 0], ["Mg", "8i", 0.3293, 0, 0], ["Ru", "2a", 0, 0, 0]], "relaxed_in": "r²SCAN", "starting_structure": "a calculated one from the Alexandria database"}, "values": {"sites": {"Ru": {"isomer_shift_mm_per_s": -0.57, "quadrupole_coupling_mm_per_s": -0.03, "Vzz_1e21_V_per_m2": -0.36, "asymmetry": 0, "Vzz_axis": "along c"}}}, "ground_state": {"method": "r²SCAN", "program": "dft", "energy_above_hull_meV_per_atom": 47, "magnetic_order": "none"}, "notes_on_the_results": {"notes": ["By Löwdin's projections, Ru's d orbitals hold 8.23 electrons, and dxy + dx²−y² − (dxz + dyz)/2 − dz² is +0.14, with z along the axis of Vzz. These counts move charge from anions to cations, so they compare only between sites with like neighbours, and to about 0.03 electron. A positive imbalance makes Vzz more positive, but uneven p orbitals, which aren't counted, often outweigh it."]}, "run_times": {"this_property": ["r²SCAN single point with electric field gradients (9 atoms, 2,187 k-points): 11 s on 16 vCPUs (AMD EPYC).", "r²SCAN single point with electric field gradients (9 atoms, 1,029 k-points): 19 s on 4 vCPUs (AMD EPYC).", "r²SCAN single point (9 atoms, 648 k-points): 19 s on 4 vCPUs (AMD EPYC).", "Together these used 5.5 vCPU-minutes."]}}